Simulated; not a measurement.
{"formula": "BaRh4B", "space_group": "P6/mmm", "property": "relaxed structure and formation energy", "method": {"name": "r²SCAN", "program": "dft", "known_error": "On alloys and other crystals with few anions or none in our tests, it missed measured formation enthalpies by 0.05 eV per atom and volumes by 1.5% on average. Its competing phases and elements may have used any of our builds. Put on one zero, their energies agreed within 0.13 meV per atom in nine of ten, but about one magnetic run in fifty ended in another state."}, "notes": ["A learned potential took the relaxation's first steps, and DFT finished it. No distortion of lower symmetry was looked for, except any that an order of spins or orbitals brings, so the crystal may be unstable against one.", "The hull is built from a list of measured and predicted phases of these elements, in the same method. Most of those were relaxed by a learned potential and then loosely by DFT, which in a few left the potential's cell as it was.", "In our tests the cohesive energies of 22 transition metals missed by 0.4 eV per atom on average, and a compound carries its elements' errors in proportion.", "The states at the Fermi level are averaged over about 0.1 eV.", "A label such as Ba1 counts that element's sites, in the structure's order.", "The formation energy is relative to bcc Ba, fcc Rh and α-rhombohedral B.", "Our list of phases has no other structure of this formula, so none was compared.", "The calculation leaves out spin–orbit coupling, which is strong on Rh, and can change or remove the moments, and with them the order and any gap."], "caution": "Some of these results are doubtful; see the notes after them.", "structure": {"cell": {"a": 5.63, "c": 7.128}, "sites": [["Ba", "1a", 0, 0, 0], ["Ba", "1b", 0, 0, 0.5], ["Rh", "2c", "1/3", "2/3", 0], ["Rh", "6i", 0.5, 0, 0.3006], ["B", "2d", "1/3", "2/3", 0.5]], "relaxed_in": "r²SCAN", "before_relaxation": {"source": "a calculated one from the Alexandria database", "space_group": "P6/mmm", "cell": {"a": 5.671, "c": 7.235}, "sites": [["Ba", "1a", 0, 0, 0], ["Ba", "1b", 0, 0, 0.5], ["Rh", "2c", "1/3", "2/3", 0], ["Rh", "6i", 0.5, 0, 0.301], ["B", "2d", "1/3", "2/3", 0.5]]}}, "values": {"formation_energy_eV_per_atom": -0.251, "energy_above_hull_meV_per_atom": 53, "cohesive_energy_eV_per_atom": 5.25, "band_gap_eV": 0.0, "states_at_fermi_level_per_eV_per_atom": 0.85, "unenhanced_sommerfeld_coefficient_mJ_per_K2_per_mol_of_atoms": 2.01, "density_g_per_cm3": 9.5, "volume_Å3_per_atom": 16.31, "magnetic_order": "ferromagnetic", "kind_of_order_is_decided_in_this_method": true, "net_moment_μB_per_formula_unit": 0.91, "dimensions_of_bonding": 3, "is_polar": false, "nearest_neighbours_Å": {"Rh–B": 2.16, "Rh–Rh": 2.69, "Ba–Rh": 3.15}, "neighbours": {"Ba1": "18 Rh (6 at 3.25 and 12 at 3.54 Å) and 2 Ba at 3.56 Å", "Ba2": "12 Rh at 3.15 Å, 6 B at 3.25 Å and 2 Ba at 3.56 Å", "Rh1": "9 Rh (6 at 2.69 and 3 at 3.25 Å) and 3 Ba at 3.25 Å", "Rh2": "2 B at 2.16 Å (98° apart), 7 Rh (2 at 2.69, 4 at 2.82 and 1 at 2.84 Å) and 4 Ba (2 at 3.15 and 2 at 3.54 Å)", "B": "6 Rh at 2.16 Å and 3 Ba at 3.25 Å"}, "lowest_mixture_of_other_formulas": [{"formula": "Ba3Rh7B2", "space_group": "R-3m", "share_of_atoms": 0.571, "formation_energy_eV_per_atom": -0.35, "structure_is_from": "OQMD"}, {"formula": "Rh", "share_of_atoms": 0.226}, {"formula": "Ba2Rh9B6", "space_group": "R-3m", "share_of_atoms": 0.202, "formation_energy_eV_per_atom": -0.512, "structure_is_from": "our own calculations"}], "energy_above_that_mixture_meV_per_atom": 53}, "notes_on_the_results": {"notes": ["DFT often gives a metal weak moments that the real one lacks, so this one's may not be real."]}, "run_times": {"relaxation_and_ground_state": ["The learned potential PET-MAD, first guess at the structure, which DFT may not use (12 atoms): 10 s on 4 vCPUs (Intel Xeon).", "r²SCAN single point, 7 runs (12 atoms): from 7 s (245 k-points, light settings) to 33 s (288 k-points, spin-polarised, light settings) on 4 vCPUs, summing to 2.4 min.", "r²SCAN single point, 4 runs (spin-polarised): from 11 s (12 atoms, 567 k-points) to 24 s (24 atoms, 120 k-points, light settings) on 16 vCPUs (AMD EPYC), summing to 70 s.", "r²SCAN relaxation, 3 runs (12 atoms, spin-polarised): from 17 s (294 k-points, 5 steps) to 91 s (567 k-points, 4 steps) on 16 vCPUs, summing to 2.1 min.", "r²SCAN single point (12 atoms, 245 k-points, spin-polarised, light settings): 68 s on 4 vCPUs (AMD EPYC).", "r²SCAN single point, 4 runs (24 atoms, spin-polarised, light settings): from 29 s (147 k-points) to 84 s (144 k-points) on 16 vCPUs (AMD EPYC), summing to 3.7 min.", "r²SCAN single point with band energies (12 atoms, 567 k-points, bands at 109 k-points, spin-polarised): 25 s on 16 vCPUs (AMD EPYC).", "Together these used 2.2 vCPU-hours."]}}